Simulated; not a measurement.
{"material": "MoSe₂ on TeO₂", "family": "stacked monolayers of unlike semiconductors", "design": {"first": "TeO2", "second": "MoSe2"}, "what": "The band offsets of one monolayer on another. The barrier for an electron is the second sheet's conduction edge less the first's, and for a hole the first's valence edge less the second's. Where a sheet's two faces are of different elements, the one named last faces the other sheet. A polar sheet's free structure may be given either way up. No sheet's stability was tested. Structures are Cartesian, in Å.", "method": "Each free sheet is relaxed in r²SCAN+rVV10 within its structure type, after a rough relaxation in PBEsol. Its band edges against the vacuum are HSE06's, with r²SCAN's shift by spin–orbit coupling. A slightly strained common cell, relaxed in r²SCAN+rVV10, adds the dipole that joining makes. It stands for a twisted or incommensurate stack, on which the spacing and binding depend. The sheets' mixing of states and screening of each other are left out, as are excitons, and an alloy is one ordered cell. All is in VASP, without spin polarisation.", "check_against_measurements": {"summary": "No barrier for electrons was scored against a measurement in this family. Five between dichalcogenides of Mo, W or Pt were missed by 0.07 eV on average (Baranowski 2017, Li 2021, Catanzaro 2023, Zhao 2024, Zhang 2025). The one that was found for another sheet, from MoS₂ into BN, is converted from two measurements for holes that disagree (Xing 2020, Huberich 2026), and the calculation is 1.3 eV under their mean. The barrier for holes failed its check, mostly through doubtful measurements that it missed by up to 2.8 eV, as from WSe₂ into SnS₂ (Zribi 2019). It was 0.4 to 0.5 eV too small into BN from three dichalcogenides (Ulstrup 2019, Sushko 2020, Magorrian 2022), and 0.4 too large from MoSe₂ into PbI₂ (Xiao 2020). From WS₂ into GaS it is 0.97 eV, against 0.58 for stoichiometric GaS and 0.92 for a sulphur-poor film (Lu 2021). The least change below is a guess from those misses. No binding energy was checked.", "properties": {"barrier for electrons": {"bar": "unchecked", "least_change_taken_as_resolved": "0.6 eV"}}, "failed": {"barrier for holes": "an error in a change of 1.12 eV, against a bar of 0.35 and 1.07 for predicting no change, mostly through three doubtful measurements among nine"}}, "first": {"name": "TeO2", "formula": "TeO2", "structure_type": "as in tellurite", "edges_against_the_facing_vacuum_eV": {"r2SCAN": {"valence": -6.157, "conduction": -3.107}, "HSE06": {"valence": -6.6, "conduction": -2.851}, "HSE06_with_spin_orbit_shift": {"valence": -6.601, "conduction": -2.936}}, "edges_in_this_cell's_zone": ["Γ", "Γ"], "gap_eV": 3.665, "least_direct_gap_eV": 3.665, "vacuum_rise_from_far_to_facing_side_eV": -0.0, "before_relaxing": {"symbols": ["Te", "Te", "O", "O", "O", "O", "O", "O", "Te", "Te", "O", "O"], "cell": [[5.464, 0.0, 0.0], [0.0, 5.607, 0.0], [0.0, 0.0, 18.18818]], "positions": [[5.324668, 4.923507, 10.516627], [0.139332, 0.683493, 7.671553], [4.715432, 4.608954, 8.769145], [4.250992, 3.285702, 11.18818], [0.748568, 0.998046, 9.419035], [3.945008, 0.482202, 11.18818], [1.518992, 5.124798, 7.0], [1.213008, 2.321298, 7.0], [2.871332, 2.120007, 10.516627], [2.592668, 3.486993, 7.671553], [1.983432, 3.801546, 9.419035], [3.480568, 1.805454, 8.769145]]}, "relaxed": {"symbols": ["Te", "Te", "O", "O", "O", "O", "O", "O", "Te", "Te", "O", "O"], "cell": [[5.192909, 0.0, 0.0], [0.0, 5.571095, 0.0], [0.0, 0.0, 17.974703]], "positions": [[5.083525, 4.874988, 10.424034], [0.109384, 0.696107, 7.550669], [4.474066, 4.613458, 8.643875], [4.180796, 3.175455, 10.974703], [0.718843, 0.957636, 9.330829], [3.608567, 0.389907, 10.974703], [1.584341, 5.181187, 7.0], [1.012113, 2.39564, 7.0], [2.705839, 2.08944, 10.424034], [2.48707, 3.481654, 7.550669], [1.877612, 3.743184, 9.330829], [3.315297, 1.827911, 8.643875]]}}, "second": {"name": "MoSe2", "formula": "MoSe2", "structure_type": "trigonal prisms, like MoS₂", "edges_against_the_facing_vacuum_eV": {"r2SCAN": {"valence": -5.551, "conduction": -3.987}, "HSE06": {"valence": -5.744, "conduction": -3.84}, "HSE06_with_spin_orbit_shift": {"valence": -5.643, "conduction": -3.849}}, "edges_in_this_cell's_zone": ["K", "K"], "gap_eV": 1.795, "least_direct_gap_eV": 1.795, "vacuum_rise_from_far_to_facing_side_eV": 0.0, "before_relaxing": {"symbols": ["Se", "Mo", "Se"], "cell": [[3.3536, 0.0, 0.0], [-1.6768, 2.904303, 0.0], [0.0, 0.0, 17.349461]], "positions": [[-0.0, 1.936202, 7.0], [0.0, 0.0, 8.674731], [-0.0, 1.936202, 10.349461]]}, "relaxed": {"symbols": ["Se", "Mo", "Se"], "cell": [[3.307754, 0.0, 0.0], [-1.653877, 2.864599, 0.0], [0.0, 0.0, 17.318361]], "positions": [[-0.0, 1.909733, 7.0], [-0.0, 0.0, 8.65918], [-0.0, 1.909733, 10.318361]]}}, "alignment": "type I, with both carriers lowest in MoSe₂", "barriers_from_first_into_second_eV": {"electron": -0.84, "hole": -1.031}, "stack": {"principal_strains": [[0.0071, -0.0155], [0.0162, -0.007]], "spacing_A": 3.153, "rigid_binding_meV_per_A2": 16.14, "rise_of_second_sheet_by_the_dipole_eV": 0.074, "before_relaxing": {"symbols": ["Te", "Te", "O", "O", "O", "O", "O", "O", "Te", "Te", "O", "O", "Te", "Te", "O", "O", "O", "O", "O", "O", "Te", "Te", "O", "O", "Te", "Te", "O", "O", "O", "O", "O", "O", "Te", "Te", "O", "O", "Te", "Te", "O", "O", "O", "O", "O", "O", "Te", "Te", "O", "O", "Te", "Te", "O", "O", "O", "O", "O", "O", "Te", "Te", "O", "O", "Se", "Mo", "Se", "Se", "Mo", "Se", "Se", "Mo", "Se", "Se", "Mo", "Se", "Se", "Mo", "Se", "Se", "Mo", "Se", "Se", "Mo", "Se", "Se", "Mo", "Se", "Se", "Mo", "Se", "Se", "Mo", "Se", "Se", "Mo", "Se", "Se", "Mo", "Se", "Se", "Mo", "Se", "Se", "Mo", "Se", "Se", "Mo", "Se"], "cell": [[11.856188, 0.0, 0.0], [0.574055, 12.097349, 0.0], [0.0, 0.0, 24.281064]], "positions": [[3.023314, 5.3926, 10.424034], [9.406929, 6.704749, 7.550669], [3.688529, 5.335802, 8.643875], [4.621207, 6.448182, 10.974703], [8.741715, 6.761548, 9.330829], [6.431579, 8.60104, 10.974703], [5.998665, 3.496309, 7.0], [7.809036, 5.649167, 7.0], [6.442621, 6.704263, 10.424034], [5.987623, 5.393086, 7.550669], [6.408647, 4.881969, 9.330829], [6.021596, 7.21538, 8.643875], [0.422454, 0.55366, 10.424034], [6.806069, 1.865809, 7.550669], [1.087669, 0.496862, 8.643875], [2.020347, 1.609242, 10.974703], [6.140855, 1.922609, 9.330829], [3.830719, 3.762101, 10.974703], [3.971861, 10.754718, 7.0], [5.208177, 0.810227, 7.0], [3.841761, 1.865324, 10.424034], [3.386763, 0.554147, 7.550669], [3.807787, 0.04303, 9.330829], [3.420737, 2.37644, 8.643875], [10.251838, 7.81207, 10.424034], [4.779265, 9.124219, 7.550669], [10.917053, 7.755271, 8.643875], [11.849731, 8.867652, 10.974703], [4.114051, 9.181018, 9.330829], [1.803915, 11.02051, 10.974703], [1.371001, 5.915779, 7.0], [3.181372, 8.068637, 7.0], [1.814956, 9.123733, 10.424034], [1.359959, 7.812556, 7.550669], [1.780983, 7.301439, 9.330829], [1.393932, 9.634849, 8.643875], [7.650978, 2.97313, 10.424034], [2.178405, 4.285279, 7.550669], [8.316193, 2.916332, 8.643875], [9.248871, 4.028712, 10.974703], [1.513191, 4.342078, 9.330829], [11.059243, 6.181571, 10.974703], [10.62633, 1.076839, 7.0], [0.580513, 3.229697, 7.0], [11.070285, 4.284794, 10.424034], [10.615287, 2.973617, 7.550669], [11.036311, 2.462499, 9.330829], [10.64926, 4.79591, 8.643875], [5.624174, 10.231539, 10.424034], [12.007789, 11.543688, 7.550669], [6.289388, 10.174741, 8.643875], [7.222066, 11.287121, 10.974703], [11.342574, 11.600488, 9.330829], [8.458384, 1.342631, 10.974703], [8.599525, 8.335248, 7.0], [10.409896, 10.488106, 7.0], [9.04348, 11.543203, 10.424034], [8.588483, 10.232026, 7.550669], [9.009507, 9.720909, 9.330829], [8.622456, 12.054319, 8.643875], [10.415611, 7.697239, 17.281064], [11.796749, 9.041389, 15.621884], [10.415611, 7.697239, 13.962703], [9.472117, 4.471279, 17.281064], [10.853255, 5.815429, 15.621884], [9.472117, 4.471279, 13.962703], [8.528623, 1.24532, 17.281064], [9.909761, 2.58947, 15.621884], [8.528623, 1.24532, 13.962703], [8.159184, 10.116709, 17.281064], [9.540323, 11.460859, 15.621884], [8.159184, 10.116709, 13.962703], [7.21569, 6.890749, 17.281064], [8.596829, 8.234899, 15.621884], [7.21569, 6.890749, 13.962703], [6.272196, 3.664789, 17.281064], [7.653335, 5.00894, 15.621884], [6.272196, 3.664789, 13.962703], [5.328703, 0.43883, 17.281064], [6.709841, 1.78298, 15.621884], [5.328703, 0.43883, 13.962703], [4.959264, 9.310219, 17.281064], [6.340402, 10.654369, 15.621884], [4.959264, 9.310219, 13.962703], [4.01577, 6.084259, 17.281064], [5.396908, 7.428409, 15.621884], [4.01577, 6.084259, 13.962703], [3.072276, 2.8583, 17.281064], [4.453414, 4.20245, 15.621884], [3.072276, 2.8583, 13.962703], [2.702837, 11.729689, 17.281064], [3.50992, 0.97649, 15.621884], [2.702837, 11.729689, 13.962703], [1.759343, 8.503729, 17.281064], [3.140482, 9.847879, 15.621884], [1.759343, 8.503729, 13.962703], [0.815849, 5.277769, 17.281064], [2.196988, 6.621919, 15.621884], [0.815849, 5.277769, 13.962703], [11.728544, 2.05181, 17.281064], [1.253494, 3.39596, 15.621884], [11.728544, 2.05181, 13.962703], [11.359105, 10.923199, 17.281064], [0.31, 0.17, 15.621884], [11.359105, 10.923199, 13.962703]]}, "relaxed": {"symbols": ["Te", "Te", "O", "O", "O", "O", "O", "O", "Te", "Te", "O", "O", "Te", "Te", "O", "O", "O", "O", "O", "O", "Te", "Te", "O", "O", "Te", "Te", "O", "O", "O", "O", "O", "O", "Te", "Te", "O", "O", "Te", "Te", "O", "O", "O", "O", "O", "O", "Te", "Te", "O", "O", "Te", "Te", "O", "O", "O", "O", "O", "O", "Te", "Te", "O", "O", "Se", "Mo", "Se", "Se", "Mo", "Se", "Se", "Mo", "Se", "Se", "Mo", "Se", "Se", "Mo", "Se", "Se", "Mo", "Se", "Se", "Mo", "Se", "Se", "Mo", "Se", "Se", "Mo", "Se", "Se", "Mo", "Se", "Se", "Mo", "Se", "Se", "Mo", "Se", "Se", "Mo", "Se", "Se", "Mo", "Se", "Se", "Mo", "Se"], "cell": [[11.856188, 0.0, 0.0], [0.574055, 12.097349, 0.0], [0.0, 0.0, 24.462401]], "positions": [[3.023687, 5.413581, 10.441433], [9.407252, 6.691693, 7.576868], [3.679823, 5.354109, 8.659308], [4.630975, 6.474975, 10.978173], [8.745035, 6.744265, 9.357073], [6.444805, 8.613933, 11.008456], [5.993615, 3.484102, 7.0], [7.804527, 5.63511, 7.015084], [6.450815, 6.701427, 10.446641], [5.989243, 5.395818, 7.558011], [6.385139, 4.860986, 9.33851], [6.047443, 7.232303, 8.66625], [0.414895, 0.5686, 10.443764], [6.805408, 1.849559, 7.56946], [1.080916, 0.511506, 8.664932], [2.024547, 1.622818, 11.003042], [6.142201, 1.907083, 9.351356], [3.848084, 3.781177, 11.001807], [3.96905, 10.744557, 7.006526], [5.197735, 0.797346, 7.016718], [3.841591, 1.86138, 10.458214], [3.385049, 0.558629, 7.564523], [3.785348, 0.026723, 9.346428], [3.442241, 2.393422, 8.67764], [10.250981, 7.830791, 10.446097], [4.781892, 9.109196, 7.574987], [10.912327, 7.771635, 8.664906], [11.86099, 8.878418, 11.002511], [4.120247, 9.162705, 9.356297], [1.803102, 11.02918, 11.006716], [1.365763, 5.904223, 7.006189], [3.176384, 8.054499, 7.017726], [1.821001, 9.116181, 10.454119], [1.361493, 7.816569, 7.562285], [1.758065, 7.280565, 9.343647], [1.416689, 9.648538, 8.673736], [7.642019, 2.990857, 10.427116], [2.17714, 4.270126, 7.577859], [8.304397, 2.934511, 8.646748], [9.250717, 4.040241, 10.97071], [1.516713, 4.32567, 9.360282], [11.058909, 6.191208, 11.014495], [10.623753, 1.065039, 7.006455], [0.571821, 3.217449, 7.018158], [11.073452, 4.278376, 10.453171], [10.61383, 2.97777, 7.562539], [11.014828, 2.444375, 9.343507], [10.675966, 4.81224, 8.672632], [5.621728, 10.247926, 10.443855], [12.007101, 11.526756, 7.576083], [6.284648, 10.190138, 8.662979], [7.225732, 11.308318, 10.993587], [11.344143, 11.58184, 9.357268], [8.467348, 1.35537, 10.972102], [8.593561, 8.324777, 7.006658], [10.401995, 10.475753, 7.015082], [9.04547, 11.534367, 10.451515], [8.586434, 10.23842, 7.560939], [8.985254, 9.704048, 9.342042], [8.64603, 12.066446, 8.669562], [10.420689, 7.699662, 17.456148], [11.791019, 9.047466, 15.797487], [10.41856, 7.694822, 14.152056], [9.474317, 4.472556, 17.462401], [10.850628, 5.818097, 15.806028], [9.47924, 4.473926, 14.158914], [8.529752, 1.243228, 17.46162], [9.904919, 2.593214, 15.809647], [8.533611, 1.245128, 14.161361], [8.159624, 10.115567, 17.456018], [9.536764, 11.461851, 15.805526], [8.168395, 10.112743, 14.143303], [7.215329, 6.890144, 17.454382], [8.59235, 8.238051, 15.803688], [7.221475, 6.887116, 14.148681], [6.275317, 3.66268, 17.45647], [7.649124, 5.010149, 15.8045], [6.27208, 3.663144, 14.145086], [5.333098, 0.432474, 17.455633], [6.704073, 1.783591, 15.803947], [5.329185, 0.440037, 14.142466], [4.963885, 9.309168, 17.450639], [6.337103, 10.655477, 15.793567], [4.955337, 9.307442, 14.142286], [4.018548, 6.084255, 17.458545], [5.389184, 7.42883, 15.797356], [4.009656, 6.075021, 14.154947], [3.073545, 2.857102, 17.460224], [4.446446, 4.202434, 15.806385], [3.076318, 2.854014, 14.154546], [2.702215, 11.728331, 17.45753], [3.505783, 0.978266, 15.808367], [2.715201, 11.733607, 14.147742], [1.760319, 8.505719, 17.454812], [3.135449, 9.853004, 15.801957], [1.761883, 8.502011, 14.149839], [0.818817, 5.274344, 17.457601], [2.190026, 6.622258, 15.806293], [0.81919, 5.274547, 14.144149], [11.73366, 2.047237, 17.454841], [1.248882, 3.396575, 15.80191], [11.726845, 2.054962, 14.142737], [11.36515, 10.923647, 17.453878], [0.306286, 0.171713, 15.795376], [11.358605, 10.924458, 14.136552]]}}, "run_times": ["r²SCAN+rVV10 relaxation of a free sheet in VASP, on 6×6 k-points (12 atoms): 1,991 s on 16 vCPUs (AMD EPYC).", "r²SCAN and HSE06 bands of a free sheet in VASP, on 10×8 k-points (12 atoms): 600 s on 60 vCPUs (AMD EPYC).", "r²SCAN bands of a free sheet with spin–orbit coupling in VASP, on 10×8 k-points (12 atoms): 339 s on 60 vCPUs (AMD EPYC).", "r²SCAN+rVV10 relaxation of a free sheet in VASP, on 10×10 k-points (3 atoms): 293 s on 16 vCPUs (Intel Xeon).", "r²SCAN and HSE06 bands of a free sheet in VASP, on 18×18 k-points (3 atoms): 258 s on 16 vCPUs (Intel Xeon).", "r²SCAN bands of a free sheet with spin–orbit coupling in VASP, on 36×36 k-points (3 atoms): 449 s on 16 vCPUs (Intel Xeon).", "r²SCAN+rVV10 search for the stack's spacing in VASP, on 2×2 k-points (105 atoms): 1,865 s on 60 vCPUs (AMD EPYC).", "r²SCAN+rVV10 relaxation of the stack in VASP, on 2×2 k-points (105 atoms): 2,377 s on 60 vCPUs (AMD EPYC).", "r²SCAN+rVV10 energy and dipole of the stack in VASP, on 2×2 k-points (105 atoms): 973 s on 60 vCPUs (AMD EPYC).", "r²SCAN+rVV10 energy and dipole of the stack's lower sheet in VASP, on 2×2 k-points (60 atoms): 435 s on 60 vCPUs (AMD EPYC).", "r²SCAN+rVV10 energy and dipole of the stack's upper sheet in VASP, on 2×2 k-points (45 atoms): 476 s on 60 vCPUs (AMD EPYC)."]}